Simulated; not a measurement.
{"formula": "LiSc2MgHg4", "space_group": "R-3m", "property": "Bader charges", "method": {"name": "r²SCAN, with Bader's analysis of the density", "program": "our DFT code", "known_error": "In our tests on over 100 crystals, our DFT code's and VASP's mean charges of an element differed by 0.01 e in the median, and by about 0.3 e at most, in perchlorates, where our DFT code's match a calculation with all the electrons."}, "notes": ["Sites are numbered by element in the order of the structure's list, and are given only where an element's atoms differ by 0.05 e or more.", "A Bader charge is not an oxidation state: in a salt it's usually smaller, and in an alloy it also counts how the atoms share the space.", "Our own script averages the atoms' charges, and gives any maximum of the density on a bond between two like atoms of a non-metal or metalloid to those atoms.", "Electrons between the atoms, as in an electride, count as an atom's unless the density has a maximum there.", "The values leave out spin–orbit coupling."], "values": {"mean_charges_e": {"Li": 0.86, "Sc": 1.54, "Mg": 1.55, "Hg": -1.37}, "charges_of_unlike_sites_e": {"Hg1": -1.54, "Hg2": -1.21}, "mean_basin_volumes_Å3": {"Li": 3.7, "Sc": 12.0, "Mg": 6.5, "Hg": 31.5}}, "structure": {"cell": {"a": 4.838, "c": 23.704}, "sites": [["Li", "3a", 0, 0, 0], ["Sc", "6c", 0, 0, 0.2492], ["Mg", "3b", 0, 0, 0.5], ["Hg", "6c", 0, 0, 0.1218], ["Hg", "6c", 0, 0, 0.3723]], "relaxed_in": "r²SCAN", "starting_structure": "a calculated one from the Alexandria database"}, "ground_state": {"method": "r²SCAN", "program": "our DFT code", "energy_above_hull_meV_per_atom": 0, "magnetic_order": "none"}, "run_times": {"this_property": ["Our DFT code, r²SCAN single point with Bader charges (8 atoms, 500 k-points): 27 s on 4 vCPUs (Intel Xeon)."]}}